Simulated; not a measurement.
{"property": "capture of carriers at a defect's level", "host": "4H-SiC", "formula": "SiC", "space_group": "P6_3mc", "defect": "Cl on a site of C", "symbol": "Cl_C", "level": "(+3/+2)", "lies_on": "the hexagonal site of C", "series": ["Capture at the levels of Cl_C in 4H-SiC", "Capture at the (+3/+2) level of Cl_C in 4H-SiC, alone and with a neighbouring defect", "Capture at the (+3/+2) level of defects on a site of C in 4H-SiC", "Capture at the (+3/+2) level of Cl on a group-IV site, in several hosts"], "method": "Every value is calculated by DFT, and not measured, in our plane-wave PAW DFT code. Each is under its method's name: the screened hybrid HSE06; DD-r²SCAN, which is r²SCAN with a share of 1/ε∞ = 0.151 of unscreened exact exchange; the middle-range hybrid HISS; or plain r²SCAN, whose gap is too narrow. The cell has 160 sites, on r²SCAN's lattice, with a shifted 2×2×2 k-mesh and smooth cutoffs centred on 390 eV (HSE06, DD-r²SCAN, HISS and r²SCAN). Each charge's start came from a search of many sites, shapes and spins in r²SCAN and HSE06, on an earlier build. HSE06 relaxed those starts. To find two states that a downhill path joins, one charge's structure is then given the other charge and relaxed. Each method relaxed both states at those spins, and followed each along the line through the minima, with closed shells kept unpolarised. Lower electronic states were searched for at both minima's structures, and not at the other points. The points take a looser SCF tolerance than the default, which moved a test's energy by under 0.2 meV. Where the carrier leaves its orbital on the defect, the difference of the two curves is extended as a straight line. Levels have Kumagai and Oba's correction (Phys. Rev. B 89, 195205), and count from that method's own band edges. The ions beyond the cell are added, as a second vibration that a point charge displaces, to the relaxation energies, Huang–Rhys factors, light, barriers and cross-sections. Cross-sections follow Alkauskas, Yan and Van de Walle (Phys. Rev. B 90, 075202), on each method's anharmonic curves. All take HSE06's electron–phonon coupling with the bands within 26 meV of the edge, uncorrected for the cell's charge, and a point charge's Sommerfeld factor at HSE06's harmonic mean mass. That analysis is by our own code. There is no spin–orbit coupling, dispersion term, vibrational entropy or narrowing of the gap by vibrations.", "lab_check": {"result": "This kind missed most of the marks that were set before it was compared with measurements. Only its levels passed. The figures are HSE06's, mostly for Si, Ge and GaN, and no gate oxide or silicon nitride was checked.", "levels": "Passed in HSE06 and DD-r²SCAN, and missed in the other two. 55 of 57 were found, and missed by 0.13 eV on average (10% of the gap), and by up to 0.67. DD-r²SCAN's missed by 0.13, HISS's by 0.18 and r²SCAN's by 0.28. Differences within a host missed by 0.14 eV, which is 90% of their mean size, though those over 0.2 eV had the right sign in 93% of pairs. The only three in oxides (Ga₂O₃ and ZnO) were all about 0.4 eV too shallow (34 to 71% of their depth). HSE06's gaps of GaN and AlN are 8% too narrow, and the other hybrids' 5 to 16% too wide. Oxides' gaps may be further off.", "relaxation_energies": "Missed. 20 were too large by 0.17 eV on average (53% of the measured mean), as an offset and not a factor, and the other hybrids' were larger still. In GaN about 0.07 eV of that comes from how the measured ones are defined. Changes within a host were good to 28%, and those over 0.1 eV had the right sign in 96% of pairs. Ten phonon energies were 37% too low, largely as they leave out the ions beyond the cell.", "light": "Missed. All 16 energies were too low, by 0.45 eV on average (17%; DD-r²SCAN's missed by 12% and HISS's by 11%) and by up to 1.3 in ZnO, though changes over 0.2 eV within a host all had the right sign. Ten widths in GaN were within 11% on average, but their order was unreliable.", "cross_sections": "Missed badly. 30 of 44 got a value. The 16 that release under three times their relaxation energy were off by a median factor of 10, and by up to 10⁵. The other 14 were off by a median factor of about 6,000, and by up to 10¹⁰ or more, nearly all too low, as were all 7 at attractive centres.", "barriers": "Missed. The cross-sections' own had a value for only 11, which missed by 0.02 eV on average, or as much as their size. Of the 16 classical barriers on the curves, 8 were under 0.1 eV, and the rest were 0.12 to 2.3 eV. So a high barrier or a small cross-section here doesn't show that the real capture is slow."}, "known_error": "A random sample, of 69 levels of 25 defects, was repeated in HSE06 in a cell about twice as large, at one k-point. In gaps over 2 eV the levels moved by 0.3% of the gap on average, the relaxation energies by 1.5% of their mean and the barriers by 5% of theirs. In narrower gaps those were 1.3%, 7% and 27%, the last mostly in a few cases. Cross-sections typically moved under twofold, but at worst by over 10⁵ (in Ge). By the later, fuller set of those repeats, about one in nine distances between the minima, and one in seven Huang–Rhys factors, moved by 10% or more. Searching 26 crossings in all coordinates changed their barriers by about 20% of their mean, and lowered 5 by over 0.1 eV. In a small cell, VASP's HSE06 repeated 172 sums of the two relaxation energies to 0.3% of their mean in the wider gaps, and to 0.5% in the narrower. In one more it ended in another electronic state, and was 55% higher. A barrier that rests on an extended curve is rough. Searching 61 defects again, with three times the random moves, found a lower state at 7 of their 183 stable charges (4%).", "definitions": "Q is the mass-weighted distance along the straight line from the higher charge's minimum (x = 0) to the lower's (x = 1). A charge's relaxation energy is its energy at the other's structure above its own minimum. Its phonon energy is from the cell's curvature along Q about that minimum, and its Huang–Rhys factor counts the phonons in its relaxation. A barrier on the curves is the least classical energy at which the two states meet, with the carrier at its band's edge. Tunnelling or a crossing off the line can make a real activation energy far lower, and a repulsive centre's field adds to it. Marcus's is (released − λ)²/4λ, for the mean relaxation energy λ, where the two are within twofold. A capture is inverted if it releases more than the final charge's relaxation energy. Light's energies are vertical ones, between the level and that band's edge. They're given where they lie in the gap and both charges keep the carrier on the defect, and don't show that it glows. A width is at half height, for a Gaussian. It takes one vibration along the line for all those in the cell, and so is narrower than they would give wherever soft and stiff ones both take part. A cross-section is for direct capture by many phonons alone, into one final structure, and is the coefficient over √(3kT/m), with the density-of-states mass. It leaves out capture through excited or hydrogen-like states, other vibrations, Auger capture and light, so a real one can be far larger. The carrier is taken to be in its band, though many oxides trap holes by themselves. A host's atom between the sites, with an empty site beside it, has sometimes just swung aside by about 1 Å, with its bonds whole. A small v is a vacancy.", "notes_with_values_in_HSE06_unless_they_name_another_method": ["Some of these results are doubtful; see the notes after them."], "band_gap_eV": {"HSE06": 3.14, "DD-r²SCAN": 3.5, "HISS": 3.68, "r²SCAN": 2.61}, "level_above_valence_band_eV": {"HSE06": 1.8, "DD-r²SCAN": 1.87, "HISS": 2.15, "r²SCAN": 1.31}, "distance_between_the_minima_u½Å": {"HSE06": 1.35, "DD-r²SCAN": 1.43, "HISS": 1.44, "r²SCAN": 1.35}, "longest_move_of_an_atom_Å": {"HSE06": 0.23, "DD-r²SCAN": 0.25, "HISS": 0.25, "r²SCAN": 0.23}, "part_of_each_relaxation_energy_from_ions_beyond_the_cell_eV": 0.09, "states": [{"charge": 3, "net_spin_μB": 0, "structure_in_HSE06": "One Cl lies on a 4-fold site of C, with 4 Si at 2.28 to 2.30 Å.", "relaxation_energy_eV": {"HSE06": 0.61, "DD-r²SCAN": 0.7, "HISS": 0.72, "r²SCAN": 0.61}, "phonon_energy_meV": {"HSE06": 50, "DD-r²SCAN": 52, "HISS": 52, "r²SCAN": 50}, "Huang_Rhys_factor": {"HSE06": 11.0, "DD-r²SCAN": 13.0, "HISS": 13.0, "r²SCAN": 11.0}}, {"charge": 2, "net_spin_μB": 1, "structure_in_HSE06": "One Cl lies on a 4-fold site of C, with 4 Si at 2.26 to 2.51 Å.", "relaxation_energy_eV": {"HSE06": 0.32, "DD-r²SCAN": 0.45, "HISS": 0.45, "r²SCAN": 0.35}, "phonon_energy_meV": {"HSE06": 45, "DD-r²SCAN": 49, "HISS": 51, "r²SCAN": 45}, "Huang_Rhys_factor": {"HSE06": 5.9, "DD-r²SCAN": 8.1, "HISS": 7.9, "r²SCAN": 6.4}}], "electron_capture": {"reaction": "Cl_C(+3) + e⁻ → Cl_C(+2)", "centre": "attractive", "energy_released_eV": {"HSE06": 1.34, "DD-r²SCAN": 1.63, "HISS": 1.53, "r²SCAN": 1.29}, "barrier_on_the_curves_eV": {"HSE06": "not found, as the level stops moving", "DD-r²SCAN": "not found, as the level stops moving", "HISS": "not found, as the level stops moving", "r²SCAN": "not found, as the level stops moving"}, "Marcus's_barrier_eV": {"HSE06": 0.41, "DD-r²SCAN": 0.49, "HISS": 0.38, "r²SCAN": 0.35}, "emitted_light_eV": {"HSE06": 1.02, "DD-r²SCAN": 1.18, "HISS": 1.08, "r²SCAN": 0.95}, "its_width_at_0_K_eV": {"HSE06": 0.26, "DD-r²SCAN": 0.26, "r²SCAN": 0.26}, "absorbed_light_that_frees_the_carrier_eV": {"HSE06": 1.95, "DD-r²SCAN": 2.33, "HISS": 2.25, "r²SCAN": 1.9}, "no_cross_section": "The curves give none."}, "hole_capture": {"reaction": "Cl_C(+2) + h⁺ → Cl_C(+3)", "centre": "repulsive", "energy_released_eV": {"HSE06": 1.8, "DD-r²SCAN": 1.87, "HISS": 2.15, "r²SCAN": 1.31}, "Marcus's_barrier_eV": {"HSE06": 0.96, "DD-r²SCAN": 0.73, "HISS": 1.04, "r²SCAN": 0.37}, "emitted_light_eV": {"HSE06": 1.19, "DD-r²SCAN": 1.18, "HISS": 1.43, "r²SCAN": 0.71}, "its_width_at_0_K_eV": {"HSE06": 0.45, "DD-r²SCAN": 0.47, "HISS": 0.48, "r²SCAN": 0.45}, "absorbed_light_that_frees_the_carrier_eV": {"HSE06": 2.12, "DD-r²SCAN": 2.32, "HISS": 2.6, "r²SCAN": 1.66}, "doubts_on_the_cross_section": "A point charge overstates the repulsion of so heavy or weakly screened a carrier.", "direct_multiphonon_cross_section_at_300_K_cm²": {"HSE06": "under 1e-24", "DD-r²SCAN": "under 1e-24", "HISS": "under 1e-24", "r²SCAN": 5.5e-23}, "in_HSE06": {"coupling_eV_per_u½Å": 0.0053, "coupling_taken_at": "Cl_C(+3)", "Sommerfeld_factor_at_300_K": 2.2e-05}}, "agreement_between_methods": {"the_level_lies": {"in the gap's upper half": "HSE06, DD-r²SCAN, HISS and r²SCAN"}, "the_electron's_capture_is": {"inverted": "HSE06, DD-r²SCAN, HISS and r²SCAN"}, "the_hole's_capture_is": {"inverted": "HSE06, DD-r²SCAN, HISS and r²SCAN"}, "range_of_λ_among_the_hybrids_as_percent_of_its_mean": 23}, "atoms_in_HSE06": {"orbital_that_takes_the_carrier": "By Löwdin's projections at x = 0.5 and one k-point, which can make like atoms differ, it has 30% on Si1 (mostly p), and 18% on the half of the atoms that is furthest from the defect.", "bonds_and_near_distances_that_change_most_Å_from_+3_to_+2": ["Si1–Cl1 2.283 → 2.511", "Si7–Si1 2.824 → 2.616", "Si1–Si5 2.809 → 2.608", "Si1–Si6 2.818 → 2.621", "Si4–Cl1 2.300 → 2.263", "Cl1–Si3 2.287 → 2.257"], "columns": "atom | place at x = 0, in Å from the defect's middle | move to x = 1, in Å | moments at x = 0 and 1, in μB | Bader charges likewise", "nearest_atoms": ["Cl1 | 0.00 0.00 0.00 | 0.00 0.00 0.01 | 0.00 0.02 | -0.93 -0.91", "Si1 | 0.00 2.15 0.77 | 0.00 0.22 0.08 | 0.00 0.26 | 2.84 2.44", "Si2 | 1.86 -1.07 0.77 | -0.02 0.01 -0.01 | 0.00 0.01 | 2.84 2.84", "Si3 | -1.87 -1.08 0.77 | 0.03 0.01 -0.01 | 0.00 0.01 | 2.84 2.84", "Si4 | 0.00 0.00 -2.30 | 0.00 0.00 0.04 | 0.00 0.00 | 2.83 2.84", "C1 | 0.00 1.79 2.55 | 0.00 -0.02 0.03 | 0.00 0.04 | -2.85 -2.91", "Si5 | -1.55 4.49 0.64 | 0.02 -0.02 0.01 | 0.00 0.06 | 2.86 2.84", "Si6 | 1.56 4.50 0.64 | -0.02 -0.02 0.01 | 0.00 0.06 | 2.86 2.85", "Si7 | 0.00 3.60 3.19 | 0.00 -0.01 -0.03 | 0.00 0.07 | 2.85 2.83"]}, "curves_in_HSE06": {"columns": "x | Q in u½Å | the cell's energy in eV above its own minimum, of Cl_C(+3) | of Cl_C(+2). Brackets mark a point that the curve leaves out, as one charge's electrons are changing their state there or before it, and a dash one that wasn't obtained.", "points": ["-1.91 | -2.57 | 2.649 | (2.858)", "-1.47 | -1.98 | 1.437 | 1.686", "-0.51 | -0.69 | 0.152 | 0.442", "0.00 | 0.00 | 0.000 | 0.234", "0.25 | 0.34 | 0.034 | 0.165", "0.50 | 0.67 | 0.133 | 0.089", "1.00 | 1.35 | 0.519 | 0.000", "1.60 | 2.16 | 1.326 | 0.194", "2.04 | 2.75 | 2.149 | 0.625", "2.51 | 3.38 | 3.288 | 1.417", "2.99 | 4.03 | 4.754 | 2.612"]}, "host_crystal": {"primitive_cell_Å": ["3.0779 0.0000 0.0000", "-1.5390 2.6655 0.0000", "0.0000 0.0000 10.0772"], "supercell_matrix": [[0, 4, 0], [2, -1, -1], [-5, -2, 0]], "nearest_image_Å": 12.3, "means_over_directions_in_r²SCAN": {"optical_permittivity": 6.64, "static_permittivity": 10.0, "mean_longitudinal_optical_phonon_meV": 121}, "masses_of_one_band_and_valley_in_HSE06": {"electron": {"density_of_states": 0.35, "harmonic_mean": 0.34}, "hole": {"density_of_states": 1.6, "harmonic_mean": 0.68}}}, "notes_on_the_results": {"notes_with_values_in_HSE06_unless_they_name_another_method": ["This Cl_C(+3) lies 0.04 eV above the lowest that was found at that charge, which lies on the quasi-cubic site of C. The level between the two charges' lowest states, which needs a change of site, is at 1.84 eV from the valence band's edge.", "In HSE06, DD-r²SCAN, HISS and r²SCAN the level stops moving along the line before it reaches the conduction band. An excited state, which an extended curve may follow, or other motions could still take it there, so this doesn't show that electrons are captured slowly.", "In HSE06, DD-r²SCAN, HISS and r²SCAN the carrier moves to other atoms on the way to the conduction band, and the curves follow it. Its first orbital might still reach the band."]}, "run_times": ["HSE06 relaxation and search for lower electronic states in our DFT code, 3 runs (160 atoms): 17 to 25 s each on one H200.", "HSE06 in our DFT code: both charges' relaxations, the points of both curves, and the searches for lower electronic states (160 atoms): 143 s on one H200.", "HSE06 relaxation of the perfect supercell, and band edges in the primitive cell, in our DFT code (160 atoms): 12 s on one H200.", "HSE06 electron–phonon couplings with the band edges in our DFT code (160 atoms): 83 s on one H200.", "DD-r²SCAN in our DFT code: both charges' relaxations, the points of both curves, and the searches for lower electronic states (160 atoms): 200 s on one H200.", "DD-r²SCAN relaxation of the perfect supercell, and band edges in the primitive cell, in our DFT code (160 atoms): 15 s on one H100.", "HISS in our DFT code: both charges' relaxations, the points of both curves, and the searches for lower electronic states (160 atoms): 214 s on one H200.", "HISS relaxation of the perfect supercell, and band edges in the primitive cell, in our DFT code (160 atoms): 33 s on one H200.", "r²SCAN in our DFT code: both charges' relaxations, the points of both curves, and the searches for lower electronic states (160 atoms): 690 s on 32 vCPUs (Intel Xeon).", "r²SCAN relaxation of the perfect supercell, and band edges in the primitive cell, in our DFT code (160 atoms): 17 s on 32 vCPUs (AMD EPYC)."]}